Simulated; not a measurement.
{"formula": "GeP3", "space_group": "Pmm2", "property": "relaxed structure and formation energy", "method": {"name": "r²SCAN", "program": "dft", "known_error": "On compounds other than oxides and halides in our tests, it missed measured formation enthalpies by 0.06 eV per atom and volumes by 1.6% on average. Its competing phases and elements may have used any of our builds. Put on one zero, their energies agreed within 0.13 meV per atom in nine of ten, but about one magnetic run in fifty ended in another state."}, "notes": ["A learned potential took the relaxation's first steps, and DFT finished it. No distortion of lower symmetry was looked for, except any that an order of spins or orbitals brings, so the crystal may be unstable against one.", "The hull is built from a list of measured and predicted phases of these elements, in the same method. Most of those were relaxed by a learned potential and then loosely by DFT, which in a few left the potential's cell as it was.", "The states at the Fermi level are averaged over about 0.1 eV.", "A label such as P1 counts that element's sites, in the structure's order.", "The formation energy is relative to diamond Ge and black P (measured enthalpies usually start from red P or else from white P, which lies higher)."], "values": {"formation_energy_eV_per_atom": 0.12, "energy_above_hull_meV_per_atom": 132, "cohesive_energy_eV_per_atom": 3.39, "band_gap_eV": 0.0, "states_at_fermi_level_per_eV_per_atom": 0.29, "unenhanced_sommerfeld_coefficient_mJ_per_K2_per_mol_of_atoms": 0.69, "density_g_per_cm3": 4.0, "volume_Å3_per_atom": 17.19, "magnetic_order": "none", "dimensions_of_bonding": 3, "is_polar": true, "nearest_neighbours_Å": {"P–P": 2.29, "Ge–P": 2.39}, "neighbours": {"Ge": "6 P (2 at 2.39, 2 at 2.51 and 2 at 2.95 Å)", "P1": "2 P at 2.29 Å and 2 Ge at 2.51 Å", "P2": "4 Ge (2 at 2.39 and 2 at 2.95 Å) and 2 P at 2.48 Å", "P3": "4 P (2 at 2.29 and 2 at 2.48 Å)"}, "shortest_distances_of_other_pairs_Å": {"Ge–Ge": 3.57}, "lowest_mixture_of_other_formulas": [{"formula": "GeP", "space_group": "C2/m", "share_of_atoms": 0.5, "formation_energy_eV_per_atom": -0.024, "structure_is_from": "the Materials Project"}, {"formula": "P", "share_of_atoms": 0.5}], "energy_above_that_mixture_meV_per_atom": 132}, "measured": ["Measured on GeP3 (R-3m): volume 17.81 Å³/atom (diffraction)."], "structure": {"cell": {"a": 3.574, "b": 4.899, "c": 3.927}, "sites": [["Ge", "1a", 0, 0, 0], ["P", "1b", 0, 0.5, 0.1419], ["P", "1c", 0.5, 0, 0.5965], ["P", "1d", 0.5, 0.5, 0.5046]], "relaxed_in": "r²SCAN", "before_relaxation": {"source": "a calculated one from the Alexandria database", "space_group": "Pmm2", "cell": {"a": 3.634, "b": 4.87, "c": 3.902}, "sites": [["Ge", "1a", 0, 0, 0], ["P", "1b", 0, 0.5, 0.1461], ["P", "1c", 0.5, 0, 0.5935], ["P", "1d", 0.5, 0.5, 0.5122]]}}, "notes_on_the_results": {"notes": ["Through its 6 P, Ge shares edges with 4 Ge, and corners with 6 Ge (Ge–P–Ge 154 to 169°).", "Another structure of this formula, a measured one (COD 1527464) in space group R-3m, lies 90 meV per atom below the crystal. That structure has a formation energy of 0.029 eV per atom and 18.5 Å³ per atom, and is listed with 8 atoms in its primitive cell. On its own mesh of k-points, that structure's gap is zero in r²SCAN.", "No moments survive from a start with parallel spins."]}, "run_times": {"relaxation_and_ground_state": ["The learned potential PET-MAD, first guess at the structure, which DFT may not use (4 atoms): 13 s on 4 vCPUs (Intel Xeon).", "r²SCAN single point, 3 runs (4 atoms): from 6 s (480 k-points, light settings) to 11 s (144 k-points, spin-polarised) on 4 vCPUs (Intel Xeon), summing to 27 s.", "r²SCAN relaxation (4 atoms, 560 k-points, 8 steps): 13 s on 4 vCPUs (Intel Xeon).", "r²SCAN relaxation (4 atoms, 3,080 k-points, 10 steps): 18 s on 16 vCPUs (Intel Xeon).", "r²SCAN single point with band energies (4 atoms, 600 k-points, bands at 485 k-points): 14 s on 4 vCPUs (Intel Xeon).", "Together these used 9.3 vCPU-minutes."]}}